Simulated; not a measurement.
{"material": "YInO₃/YGaO₃ on SrTiO₃(001)", "family": "junctions of perovskite oxides", "design": {"substrate": "SrTiO3", "face": "001", "first": "YInO3", "second": "YGaO3"}, "junction": "YInO₃/YGaO₃ on SrTiO₃(001)", "structure": "perovskite", "substrate": "SrTiO₃", "face": "(001)", "method": {"program": "dft", "version": "0.2.0 for most permittivities and relaxations of superlattices", "settings": "PAW at 520 eV. Each layer is relaxed in r²SCAN as a strained bulk crystal. Its band edges are those of a dielectric-dependent hybrid, which is PBE0 with its share of exact exchange set once to the inverse of the layer's electronic permittivity in r²SCAN. r²SCAN adds the shifts from a finer k-mesh and from spin–orbit coupling. The potentials at the atoms of an r²SCAN superlattice line up the two layers, whose middles are held while the interfaces relax, and the barriers are the mean of its two interfaces'."}, "check_against_measurements": {"summary": "The barrier for holes was compared with five measured junctions (Schafranek et al., 2011; Treske et al., 2015; Baniecki et al., 2017; Kim et al., 2019; Hoffmann et al., 2026), which are too few for a verdict. Two of the five are photoemission values that their authors think 0.3 and 0.4 eV too small, and two more junctions were left out since laboratories disagree. Its mean error was 0.58 eV in a value, more than the measured values' mean size of 0.34 eV, and 0.43 eV in a change between two junctions, which beats predicting no change (0.73 eV) only through one of the five. Two barriers calculated as 1.1 eV were measured as 0.16 and 0.30 eV, and one calculated as −0.54 eV as 0.15 eV. HSE06, which hadn't been chosen beforehand, did better on the same five, with 0.37 eV in a value and 0.16 eV in a change. The barrier for electrons did worse than predicting no change, with a mean error of 1.2 eV on six junctions, whose values were derived from valence offsets and gaps, or from tunnelling fits that their authors call underestimates (Kim et al., 2017 and 2019; Cho et al., 2021). Alloys and the gaps are unchecked.", "properties": {"barrier for holes": {"bar": "missed, with too few cases, an error in a change of 0.43 eV, against a bar of 0.35 and 0.73 for predicting no change, and an error in a value of 0.58 eV, against a bar of 0.17", "least_change_taken_as_resolved": "0.75 eV"}}, "failed": {"barrier for electrons": "an error in a change of 0.83 eV, against a bar of 0.13 and 0.27 for predicting no change"}}, "warnings": "An alloy is one small ordered cell, the interfaces are undoped, and the atoms don't vibrate. Whether a layer could be grown, or would relax its strain, separate or take another structure, is untested. Each bulk layer keeps a centre of inversion, so a ferroelectric is calculated unpolarised. The superlattice's free planes can polarise. In five junctions with a titanate, barring their moves in the plane changed the r²SCAN line-up by up to 0.05 eV. Relaxed in the DFT code's r²SCAN, eleven alloys' lattice constants lay from 0.1% below to 0.8% above the interpolated ones, so an alloy's strains can be out by that much. Two B cations in equal amounts are in rock-salt order, whose gap may be far from a random alloy's. The layers share an AO plane at one interface and a BO₂ plane at the other, and the barriers are the mean of the two. Those planes leave no charge even where the cations' valences differ, so any electron gas is left out.", "definitions": "The barrier for electrons is the second layer's conduction edge less the first's, and that for holes is the first's valence edge less the second's. Of the four methods, the last is the result, and the only one that the check against measurements speaks of. The substrate only sets the lattice in the plane. Strain is positive under tension, against a lattice that in an alloy is interpolated linearly between calculated ones.", "barriers_from_the_first_layer_into_the_second_eV": {"r²SCAN": {"electrons": 0.61, "holes": 0.379}, "HSE06": {"electrons": 0.664, "holes": 0.455}, "dielectric-dependent hybrid": {"electrons": 0.649, "holes": 0.428}, "that hybrid with spin–orbit coupling": {"electrons": 0.648, "holes": 0.426}}, "calculated_alignment": "straddling (type I)", "layers": [{"material": "YInO₃", "is_an_ordered_model_of_an_alloy": false, "strains_along_the_cell_vectors_in_the_plane_percent": [-2.68, -2.68], "principal_strains_in_the_plane_percent": [-2.68, -2.68], "strain_along_the_growth_percent": 4.54, "mean_bonds_A": {"In–O": 2.159}, "mean_B_O_B_angles_degrees": {"in the plane": 136.2, "across the plane": 135.5}, "electronic_permittivity_r2scan": 4.18, "share_of_exact_exchange": 0.239, "orbitals_of_the_edges_r2scan": {"valence": {"O 2p": 0.934, "In 4d": 0.062}, "conduction": {"O 2s": 0.274, "O 2p": 0.13, "In 5s": 0.334, "Y 4s": 0.011, "Y 5s": 0.249}}, "gap_eV": {"r²SCAN": 3.406, "HSE06": 4.275, "dielectric-dependent hybrid": 4.899, "that hybrid with spin–orbit coupling": 4.898}, "structure_before_relaxing_A": {"symbols": ["O", "O", "O", "O", "O", "O", "O", "O", "O", "O", "O", "O", "In", "In", "In", "In", "Y", "Y", "Y", "Y"], "cell": [[5.524, 0.0, 0.0], [0.0, 5.524, 0.0], [0.0, 0.0, 8.158804]], "positions": [[1.2429, 1.5191, -0.203972], [4.0049, 1.2429, 0.203972], [1.5191, 4.2811, -0.203972], [4.2811, 4.0049, 0.203972], [0.276197, 0.0, 2.039701], [2.485803, 2.762, 2.039701], [1.2429, 1.5191, 4.283374], [4.0049, 1.2429, 3.87543], [1.5191, 4.2811, 4.283374], [4.2811, 4.0049, 3.87543], [-0.276197, 0.0, 6.119103], [3.038197, 2.762, 6.119103], [0.0, 0.0, 0.0], [2.762, 2.762, 0.0], [0.0, 0.0, 4.079402], [2.762, 2.762, 4.079402], [2.762, 0.0, 2.039701], [0.0, 2.762, 2.039701], [2.762, 0.0, 6.119103], [0.0, 2.762, 6.119103]]}, "structure_after_relaxing_A": {"symbols": ["O", "O", "O", "O", "O", "O", "O", "O", "O", "O", "O", "O", "In", "In", "In", "In", "Y", "Y", "Y", "Y"], "cell": [[5.524, 0.0, 0.0], [0.0, 5.524, 0.0], [0.0, 0.0, 8.39142]], "positions": [[1.081411, 1.672481, 7.72727], [3.843411, 1.089519, 0.664151], [1.680589, 4.434481, 7.72727], [4.442589, 3.851519, 0.664151], [0.780324, 0.356829, 2.097855], [1.981676, 3.118829, 2.097855], [1.081411, 1.672481, 4.859861], [3.843411, 1.089519, 3.53156], [1.680589, 4.434481, 4.859861], [4.442589, 3.851519, 3.53156], [4.743676, -0.356829, 6.293565], [3.542324, 2.405171, 6.293565], [-0.0, 0.0, -0.0], [2.762, 2.762, -0.0], [0.0, 0.0, 4.19571], [2.762, 2.762, 4.19571], [2.898533, -0.323773, 2.097855], [-0.136533, 2.438227, 2.097855], [2.625467, 0.323773, 6.293565], [0.136533, 3.085773, 6.293565]]}}, {"material": "YGaO₃", "is_an_ordered_model_of_an_alloy": false, "strains_along_the_cell_vectors_in_the_plane_percent": [2.79, 2.79], "principal_strains_in_the_plane_percent": [2.79, 2.79], "strain_along_the_growth_percent": -2.71, "mean_bonds_A": {"Ga–O": 2.007}, "mean_B_O_B_angles_degrees": {"in the plane": 147.4, "across the plane": 142.8}, "electronic_permittivity_r2scan": 4.25, "share_of_exact_exchange": 0.235, "orbitals_of_the_edges_r2scan": {"valence": {"O 2p": 0.991}, "conduction": {"O 2s": 0.285, "O 2p": 0.134, "Ga 4s": 0.408, "Y 4s": 0.01, "Y 5s": 0.159}}, "gap_eV": {"r²SCAN": 4.395, "HSE06": 5.394, "dielectric-dependent hybrid": 5.975, "that hybrid with spin–orbit coupling": 5.972}, "structure_before_relaxing_A": {"symbols": ["O", "O", "O", "O", "O", "O", "O", "O", "O", "O", "O", "O", "Ga", "Ga", "Ga", "Ga", "Y", "Y", "Y", "Y"], "cell": [[5.524, 0.0, 0.0], [0.0, 5.524, 0.0], [0.0, 0.0, 7.475496]], "positions": [[1.2429, 1.5191, -0.186887], [4.0049, 1.2429, 0.186887], [1.5191, 4.2811, -0.186887], [4.2811, 4.0049, 0.186887], [0.276201, 0.0, 1.868874], [2.485799, 2.762, 1.868874], [1.2429, 1.5191, 3.924635], [4.0049, 1.2429, 3.550861], [1.5191, 4.2811, 3.924635], [4.2811, 4.0049, 3.550861], [-0.276201, 0.0, 5.606622], [3.038201, 2.762, 5.606622], [0.0, 0.0, 0.0], [2.762, 2.762, 0.0], [0.0, 0.0, 3.737748], [2.762, 2.762, 3.737748], [2.762, 0.0, 1.868874], [0.0, 2.762, 1.868874], [2.762, 0.0, 5.606622], [0.0, 2.762, 5.606622]]}, "structure_after_relaxing_A": {"symbols": ["O", "O", "O", "O", "O", "O", "O", "O", "O", "O", "O", "O", "Ga", "Ga", "Ga", "Ga", "Y", "Y", "Y", "Y"], "cell": [[5.524, 0.0, 0.0], [0.0, 5.524, 0.0], [0.0, 0.0, 7.393982]], "positions": [[1.089093, 1.674422, 7.000452], [3.851093, 1.087578, 0.39353], [1.672907, 4.436422, 7.000452], [4.434907, 3.849578, 0.39353], [0.587267, 0.203943, 1.848495], [2.174733, 2.965943, 1.848495], [1.089093, 1.674422, 4.090521], [3.851093, 1.087578, 3.303461], [1.672907, 4.436422, 4.090521], [4.434907, 3.849578, 3.303461], [4.936733, -0.203943, 5.545486], [3.349267, 2.558057, 5.545486], [0.0, -0.0, -0.0], [2.762, 2.762, -0.0], [0.0, 0.0, 3.696991], [2.762, 2.762, 3.696991], [2.822141, -0.336663, 1.848495], [-0.060141, 2.425337, 1.848495], [2.701859, 0.336663, 5.545486], [0.060141, 3.098663, 5.545486]]}}], "superlattice": {"thicknesses_A": {"YGaO₃": 20.3, "YInO₃": 27.3}, "atoms_held": [1, 3, 6, 8, 11, 14, 17, 20, 23, 26, 29, 31, 34, 36, 39, 42, 45, 48, 51, 53, 56, 59, 63, 66, 70, 73, 76, 79, 82, 85, 89, 92, 95, 98, 102, 105, 108, 111, 115, 118], "structure_before_relaxing_A": {"symbols": ["O", "O", "O", "O", "O", "O", "O", "O", "O", "O", "O", "O", "O", "O", "O", "O", "O", "O", "O", "O", "O", "O", "O", "O", "O", "O", "O", "O", "O", "O", "O", "O", "O", "Ga", "Ga", "Ga", "Ga", "Ga", "Ga", "Ga", "Ga", "Ga", "Ga", "Ga", "Y", "Y", "Y", "Y", "Y", "Y", "Y", "Y", "Y", "Y", "Y", "O", "O", "O", "O", "O", "O", "O", "O", "O", "O", "O", "O", "O", "O", "O", "O", "O", "O", "O", "O", "O", "O", "O", "O", "O", "O", "O", "O", "O", "O", "O", "O", "O", "O", "O", "O", "O", "O", "O", "In", "In", "In", "In", "In", "In", "In", "In", "In", "In", "In", "In", "In", "Y", "Y", "Y", "Y", "Y", "Y", "Y", "Y", "Y", "Y", "Y", "Y", "Y"], "cell": [[5.524, 0.0, 0.0], [0.0, 5.524, 0.0], [0.0, 0.0, 47.605566]], "positions": [[1.089093, 1.674422, 47.212036], [1.089093, 1.674422, 7.000452], [1.089093, 1.674422, 14.394434], [3.851093, 1.087578, 7.787512], [3.851093, 1.087578, 15.181494], [1.672907, 4.436422, 47.212036], [1.672907, 4.436422, 7.000452], [1.672907, 4.436422, 14.394434], [4.434907, 3.849578, 7.787512], [4.434907, 3.849578, 15.181494], [0.587267, 0.203943, 1.848495], [0.587267, 0.203943, 9.242477], [0.587267, 0.203943, 16.636459], [2.174733, 2.965943, 1.848495], [2.174733, 2.965943, 9.242477], [2.174733, 2.965943, 16.636459], [1.089093, 1.674422, 4.090521], [1.089093, 1.674422, 11.484503], [1.089093, 1.674422, 18.878485], [3.851093, 1.087578, 3.303461], [3.851093, 1.087578, 10.697443], [3.851093, 1.087578, 18.091425], [1.672907, 4.436422, 4.090521], [1.672907, 4.436422, 11.484503], [1.672907, 4.436422, 18.878485], [4.434907, 3.849578, 3.303461], [4.434907, 3.849578, 10.697443], [4.434907, 3.849578, 18.091425], [4.936733, 5.320057, 5.545486], [4.936733, 5.320057, 12.939468], [3.349267, 2.558057, 5.545486], [3.349267, 2.558057, 12.939468], [3.349267, 2.558057, 20.33345], [0.0, 0.0, 0.0], [0.0, 0.0, 7.393982], [0.0, 0.0, 14.787964], [2.762, 2.762, 7.393982], [2.762, 2.762, 14.787964], [0.0, 0.0, 3.696991], [0.0, 0.0, 11.090973], [0.0, 0.0, 18.484955], [2.762, 2.762, 3.696991], [2.762, 2.762, 11.090973], [2.762, 2.762, 18.484955], [2.822141, 5.187337, 1.848495], [2.822141, 5.187337, 9.242477], [2.822141, 5.187337, 16.636459], [5.463859, 2.425337, 1.848495], [5.463859, 2.425337, 9.242477], [5.463859, 2.425337, 16.636459], [2.701859, 0.336663, 5.545486], [2.701859, 0.336663, 12.939468], [0.060141, 3.098663, 5.545486], [0.060141, 3.098663, 12.939468], [0.060141, 3.098663, 20.33345], [1.081411, 1.672481, 21.767155], [1.081411, 1.672481, 30.158575], [1.081411, 1.672481, 38.549995], [3.843411, 1.089519, 23.095456], [3.843411, 1.089519, 31.486876], [3.843411, 1.089519, 39.878296], [3.843411, 1.089519, 0.664151], [1.680589, 4.434481, 21.767155], [1.680589, 4.434481, 30.158575], [1.680589, 4.434481, 38.549995], [4.442589, 3.851519, 23.095456], [4.442589, 3.851519, 31.486876], [4.442589, 3.851519, 39.878296], [4.442589, 3.851519, 0.664151], [0.780324, 0.356829, 24.52916], [0.780324, 0.356829, 32.92058], [0.780324, 0.356829, 41.312], [1.981676, 3.118829, 24.52916], [1.981676, 3.118829, 32.92058], [1.981676, 3.118829, 41.312], [1.081411, 1.672481, 27.291166], [1.081411, 1.672481, 35.682586], [1.081411, 1.672481, 44.074006], [3.843411, 1.089519, 25.962865], [3.843411, 1.089519, 34.354285], [3.843411, 1.089519, 42.745705], [1.680589, 4.434481, 27.291166], [1.680589, 4.434481, 35.682586], [1.680589, 4.434481, 44.074006], [4.442589, 3.851519, 25.962865], [4.442589, 3.851519, 34.354285], [4.442589, 3.851519, 42.745705], [4.743676, 5.167171, 20.33345], [4.743676, 5.167171, 28.72487], [4.743676, 5.167171, 37.11629], [4.743676, 5.167171, 45.50771], [3.542324, 2.405171, 28.72487], [3.542324, 2.405171, 37.11629], [3.542324, 2.405171, 45.50771], [0.0, 0.0, 22.431305], [0.0, 0.0, 30.822725], [0.0, 0.0, 39.214145], [2.762, 2.762, 22.431305], [2.762, 2.762, 30.822725], [2.762, 2.762, 39.214145], [2.762, 2.762, -0.0], [0.0, 0.0, 26.627015], [0.0, 0.0, 35.018435], [0.0, 0.0, 43.409855], [2.762, 2.762, 26.627015], [2.762, 2.762, 35.018435], [2.762, 2.762, 43.409855], [2.898533, 5.200227, 24.52916], [2.898533, 5.200227, 32.92058], [2.898533, 5.200227, 41.312], [5.387467, 2.438227, 24.52916], [5.387467, 2.438227, 32.92058], [5.387467, 2.438227, 41.312], [2.625467, 0.323773, 20.33345], [2.625467, 0.323773, 28.72487], [2.625467, 0.323773, 37.11629], [2.625467, 0.323773, 45.50771], [0.136533, 3.085773, 28.72487], [0.136533, 3.085773, 37.11629], [0.136533, 3.085773, 45.50771]]}, "structure_after_relaxing_A": {"symbols": ["O", "O", "O", "O", "O", "O", "O", "O", "O", "O", "O", "O", "O", "O", "O", "O", "O", "O", "O", "O", "O", "O", "O", "O", "O", "O", "O", "O", "O", "O", "O", "O", "O", "Ga", "Ga", "Ga", "Ga", "Ga", "Ga", "Ga", "Ga", "Ga", "Ga", "Ga", "Y", "Y", "Y", "Y", "Y", "Y", "Y", "Y", "Y", "Y", "Y", "O", "O", "O", "O", "O", "O", "O", "O", "O", "O", "O", "O", "O", "O", "O", "O", "O", "O", "O", "O", "O", "O", "O", "O", "O", "O", "O", "O", "O", "O", "O", "O", "O", "O", "O", "O", "O", "O", "O", "In", "In", "In", "In", "In", "In", "In", "In", "In", "In", "In", "In", "In", "Y", "Y", "Y", "Y", "Y", "Y", "Y", "Y", "Y", "Y", "Y", "Y", "Y"], "cell": [[5.524, 0.0, 0.0], [0.0, 5.524, 0.0], [0.0, 0.0, 47.605566]], "positions": [[0.99964, 1.597111, 47.027621], [1.089093, 1.674422, 7.000452], [1.086363, 1.671506, 14.401863], [3.851093, 1.087578, 7.787512], [3.84419, 1.071581, 15.169739], [1.606967, 4.464248, 47.013617], [1.672907, 4.436422, 7.000452], [1.675652, 4.43382, 14.401788], [4.434907, 3.849578, 7.787512], [4.441768, 3.833305, 15.169192], [0.634349, 0.208508, 1.809393], [0.587267, 0.203943, 9.242477], [0.575227, 0.189617, 16.643293], [2.144397, 2.989552, 1.87374], [2.174733, 2.965943, 9.242477], [2.185994, 2.951741, 16.643091], [1.100777, 1.666134, 4.095389], [1.089093, 1.674422, 11.484503], [1.097897, 1.649199, 18.877546], [3.867114, 1.089782, 3.290291], [3.851093, 1.087578, 10.697443], [3.846817, 1.073573, 18.066884], [1.683516, 4.438848, 4.10574], [1.672907, 4.436422, 11.484503], [1.662986, 4.410917, 18.877739], [4.44664, 3.844545, 3.288451], [4.434907, 3.849578, 10.697443], [4.438201, 3.835711, 18.066741], [4.941801, 5.317888, 5.536306], [4.936733, 5.320057, 12.939468], [3.355014, 2.557635, 5.543412], [3.349267, 2.558057, 12.939468], [3.439532, 2.502718, 20.352167], [-0.039037, -0.032911, -0.130961], [0.0, 0.0, 7.393982], [-0.006128, -0.009775, 14.790215], [2.762, 2.762, 7.393982], [2.768629, 2.752351, 14.790392], [0.02698, -0.011952, 3.672806], [0.0, 0.0, 11.090973], [-0.047297, -0.006636, 18.501178], [2.761372, 2.762434, 3.700195], [2.762, 2.762, 11.090973], [2.809058, 2.755808, 18.500656], [2.83375, 5.188486, 1.87156], [2.822141, 5.187337, 9.242477], [2.801796, 5.17606, 16.621678], [5.47584, 2.393429, 1.84536], [5.463859, 2.425337, 9.242477], [5.482545, 2.413919, 16.621828], [2.710261, 0.336159, 5.553167], [2.701859, 0.336663, 12.939468], [0.064136, 3.098855, 5.541915], [0.060141, 3.098663, 12.939468], [0.100942, 3.104317, 20.29328], [1.047662, 1.733532, 21.770044], [1.081411, 1.672481, 30.158575], [1.080937, 1.670642, 38.548245], [3.847385, 1.125936, 23.076924], [3.843411, 1.089519, 31.486876], [3.843333, 1.096927, 39.882095], [3.892133, 0.975664, 0.380045], [1.712172, 4.494982, 21.769225], [1.680589, 4.434481, 30.158575], [1.67827, 4.437444, 38.554065], [4.436429, 3.88864, 23.078259], [4.442589, 3.851519, 31.486876], [4.432231, 3.857593, 39.885135], [4.558961, 3.83353, 0.361963], [0.790207, 0.392822, 24.534407], [0.780324, 0.356829, 32.92058], [0.778585, 0.36459, 41.33025], [1.970779, 3.154719, 24.534638], [1.981676, 3.118829, 32.92058], [1.957587, 3.124698, 41.314452], [1.089441, 1.683968, 27.298343], [1.081411, 1.672481, 35.682586], [1.061666, 1.664542, 44.129442], [3.851987, 1.122176, 25.947317], [3.843411, 1.089519, 34.354285], [3.838928, 1.09508, 42.743082], [1.672483, 4.44619, 27.29794], [1.680589, 4.434481, 35.682586], [1.656758, 4.415647, 44.127684], [4.433853, 3.883931, 25.947809], [4.442589, 3.851519, 34.354285], [4.407846, 3.867327, 42.752031], [4.845113, 5.264846, 20.352015], [4.741554, 5.176379, 28.722484], [4.743676, 5.167171, 37.11629], [4.774387, 5.195709, 45.550113], [3.544255, 2.414288, 28.722488], [3.542324, 2.405171, 37.11629], [3.496715, 2.409914, 45.442529], [0.034134, 0.031051, 22.453725], [0.0, 0.0, 30.822725], [0.00062, 0.002154, 39.223643], [2.726678, 2.793207, 22.453834], [2.762, 2.762, 30.822725], [2.755195, 2.763615, 39.215126], [2.80215, 2.736436, -0.151079], [0.000823, 0.022161, 26.625243], [0.0, 0.0, 35.018435], [-0.006929, -0.002166, 43.435097], [2.760937, 2.784076, 26.62546], [2.762, 2.762, 35.018435], [2.714453, 2.751344, 43.390454], [2.911085, 5.231861, 24.512567], [2.898533, 5.200227, 32.92058], [2.899561, 5.203602, 41.313834], [5.374018, 2.469999, 24.512015], [5.387467, 2.438227, 32.92058], [5.35864, 2.440104, 41.328968], [2.659514, 0.342483, 20.293894], [2.622492, 0.332747, 28.727126], [2.625467, 0.323773, 37.11629], [2.619665, 0.293616, 45.552285], [0.139235, 3.094777, 28.726995], [0.136533, 3.085773, 37.11629], [0.100527, 3.08181, 45.585076]]}}, "run_times": ["r²SCAN relaxation of a strained layer in the DFT code, 4 runs (20 atoms): 27 to 57 s each on 16 vCPUs (AMD EPYC, Intel Xeon).", "r²SCAN bands and permittivity of a strained layer in the DFT code, 2 runs (20 atoms): 62 to 163 s each on 16 vCPUs (AMD EPYC, Intel Xeon).", "r²SCAN, HSE06, dielectric-dependent hybrid and spin–orbit levels of a strained layer in the DFT code, 2 runs (20 atoms): 82 to 87 s each on 16 vCPUs (AMD EPYC).", "r²SCAN relaxation of the superlattice (120 atoms): 131 s on 16 vCPUs (AMD EPYC)."]}